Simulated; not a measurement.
{"subject": "Segregation of Zn in place of Co to the Σ11 (113)[1-10] symmetric tilt boundary of CoSi2 (fluorite)", "series": ["Guests in place of Co at the Σ11 (113)[1-10] symmetric tilt boundary of CoSi2 (fluorite), in which the guest changes", "Zn in place of Co at the grain boundaries of CoSi2 (fluorite), in which the boundary changes"], "method": "Plane-wave PAW r²SCAN in our DFT code, at a cutoff of 510 eV, with no spin–orbit coupling, zero-point energy or entropy. The periodic cell has 180 sites and one guest for every 0.94 nm² of the boundary, 8.4 Å from its images. Its size is fixed, and its second boundary, whose atoms are held, is 12.1 Å away. The learned potential PET-MAD proposed forms at the boundary from 65 starts. r²SCAN relaxed 8 of those forms, mostly the likeliest to be lowest. The perfect crystal, in a cell of 96 sites, was searched likewise. Throughout, the perfect crystal included, the guest replaces one Co atom. It may prefer another sort of site, which isn't compared here. A guest beside a vacancy wasn't tried, and a large one may lie lower there. Relaxations ran to 0.015 eV/Å, looser than the program's default, on 4 k-points with a Gaussian smearing of 0.25 eV. Each energy is a single point on 25 k-points, at a smearing of 0.15 eV, with a search for lower electronic states, extrapolated to no smearing. In those the program solves a few k-points and interpolates to the rest, which isn't its default, and the search's trials take a coarser mesh. The other cells' meshes are about as dense. The other methods are such single points on r²SCAN's lowest structures, scaled to their own volume of CoSi2: PBEsol (390 eV, lengths × 0.9993) and RPBE (390 eV, lengths × 1.0144). Neighbours are an element's atoms up to 1.25 times as far as its nearest. A Bader charge is left out where the program warned that the basins are ill-defined. A segregation energy is a form's energy less that of the guest's lowest form in the perfect crystal, so a negative one means that the boundary binds it. Whether the guest would dissolve or precipitate isn't tested.", "known_errors": "In our tests on 6 cases in conducting compounds, twice the area moved the lowest segregation energy by 0.03 eV on average (3% of the mean size, and at most 0.05 eV), and the change in the work of separation by 0.02 eV on average (2% of the mean size, and at most 0.03 eV). Harder searches on other potentials found a form over 0.05 eV lower, in the bulk or at the boundary, in 1 of 20 random cases, and on the faces in 1 of 20. The wider cells were of NiAl, RuAl and TiN, the searches were in those, ZrN and TaN, and neither had a silicide or an antisite. ", "lab_check": "Too few measurements could be compared to pass or fail our segregation energies in conducting compounds. Against the only one, a loosely measured free energy in NiAl, r²SCAN bound the guest too strongly, by 438% of the measured size.", "clean_boundary": {"method": "r²SCAN", "crystal": "fluorite", "sigma": 11, "disorientation_deg": 50.48, "energy_J_m2": 1.024, "excess_volume_A": 0.06, "roomiest_hole_radius_A": 2.29, "roomiest_hole_radius_in_the_bulk_A": 2.3, "repeat_in_coincidence_cells": 2, "found_by": "A search of 2,272 trials on interatomic potentials, ranked by the learned PET-MAD, varied the grains' slide, the boundary's number of atoms and its repeat, at the crystal's composition. r²SCAN relaxed the lowest candidates, and this is the lowest of those that ended soundly, or the simplest that ties with it."}, "in_the_perfect_crystal": [{"form": "in place of Co", "r²SCAN": {"site_without_the_guest": {"neighbours": "8 Si at a mean 2.30 Å", "Voronoi_volume_A3": 10.6}, "guest_to_neighbours_A": {"Si": [2.43, 2.43, 2.43, 2.43, 2.43, 2.43, 2.44, 2.44]}, "guest_Voronoi_volume_A3": 12.5, "largest_move_of_the_host_A": 0.14, "guest_Bader_charge_e": -0.5}}], "at_the_boundary": [{"form": "in place of Co, on the plane", "such_places_per_nm2": 2.13, "r²SCAN": {"site_without_the_guest": {"neighbours": "9 Si at a mean 2.47 Å and 1 Co at a mean 2.73 Å", "Voronoi_volume_A3": 12.2}, "guest_to_neighbours_A": {"Si": [2.47, 2.56, 2.6, 2.62, 2.63, 2.66, 2.71, 2.72, 2.75], "Co": [2.57]}, "guest_Voronoi_volume_A3": 14.7, "largest_move_of_the_host_A": 0.24, "segregation_energy_eV": -0.35}}, {"form": "in place of Co, 0.2 Å from the plane", "such_places_per_nm2": 2.13, "r²SCAN": {"site_without_the_guest": {"neighbours": "7 Si at a mean 2.35 Å and 5 Co at a mean 2.65 Å", "Voronoi_volume_A3": 10.9}, "guest_off_that_site_A": 1.18, "guest_to_neighbours_A": {"Co": [2.36, 2.37], "Si": [2.38, 2.41, 2.52, 2.57, 2.82, 2.96, 2.98]}, "guest_Voronoi_volume_A3": 13.8, "largest_move_of_the_host_A": 0.42, "guest_Bader_charge_e": 0.27, "segregation_energy_eV": -0.31}}, {"form": "in place of Co, on the plane (the roomiest site)", "such_places_per_nm2": 2.13, "r²SCAN": {"site_without_the_guest": {"neighbours": "9 Si at a mean 2.48 Å and 1 Co at a mean 2.73 Å", "Voronoi_volume_A3": 12.2}, "guest_to_neighbours_A": {"Si": [2.5, 2.55, 2.59, 2.59, 2.61, 2.63, 2.68, 2.77, 2.78], "Co": [2.58]}, "guest_Voronoi_volume_A3": 14.6, "largest_move_of_the_host_A": 0.26, "segregation_energy_eV": -0.22}}, {"form": "in place of Co, 3.6 Å from the plane", "such_places_per_nm2": 2.13, "r²SCAN": {"site_without_the_guest": {"neighbours": "8 Si at a mean 2.33 Å and 1 Co at a mean 2.54 Å", "Voronoi_volume_A3": 10.6}, "guest_to_neighbours_A": {"Si": [2.41, 2.44, 2.45, 2.49, 2.5, 2.56, 2.62, 2.63], "Co": [2.42]}, "guest_Voronoi_volume_A3": 13.1, "largest_move_of_the_host_A": 0.32, "segregation_energy_eV": -0.05}}, {"form": "in place of Co, 3.5 Å from the plane", "such_places_per_nm2": 2.13, "r²SCAN": {"site_without_the_guest": {"neighbours": "8 Si at a mean 2.31 Å", "Voronoi_volume_A3": 10.8}, "guest_to_neighbours_A": {"Si": [2.43, 2.43, 2.44, 2.44, 2.45, 2.48, 2.48, 2.54]}, "guest_Voronoi_volume_A3": 13.0, "largest_move_of_the_host_A": 0.21, "guest_Bader_charge_e": -0.34, "segregation_energy_eV": 0.24}}, {"form": "in place of Co, 3.5 Å from the plane", "such_places_per_nm2": 2.13, "r²SCAN": {"site_without_the_guest": {"neighbours": "8 Si at a mean 2.31 Å", "Voronoi_volume_A3": 10.7}, "guest_to_neighbours_A": {"Si": [2.41, 2.42, 2.45, 2.47, 2.47, 2.47, 2.47, 2.5]}, "guest_Voronoi_volume_A3": 12.9, "largest_move_of_the_host_A": 0.2, "guest_Bader_charge_e": -0.37, "segregation_energy_eV": 0.27}}, {"form": "in place of Co, 2.1 Å from the plane (the tightest site)", "such_places_per_nm2": 2.13, "r²SCAN": {"site_without_the_guest": {"neighbours": "8 Si at a mean 2.30 Å and 1 Co at a mean 2.62 Å", "Voronoi_volume_A3": 10.3}, "guest_to_neighbours_A": {"Si": [2.33, 2.39, 2.42, 2.46, 2.49, 2.49, 2.5, 2.52], "Co": [2.48]}, "guest_Voronoi_volume_A3": 12.3, "largest_move_of_the_host_A": 0.29, "segregation_energy_eV": 0.86}}], "lowest_form": {"segregation_energy_eV": {"r²SCAN": -0.35, "PBEsol": -0.37, "RPBE": -0.46}, "agreement": "The methods agree on the sign. In r²SCAN, PBEsol and RPBE the boundary binds the guest. They span 0.11 eV, or 24% of the largest.", "second_code": "On the same structures and the relaxations' k-points, VASP's r²SCAN differs from our DFT code's by -0.006 eV, or 1.7% of the value."}, "structure": {"about": "The lowest form at the boundary, relaxed in r²SCAN, in Å, from the guest outwards. The boundary is normal to z.", "cell": [[9.397, 6.233, 0.0], [-5.638, 6.233, 0.0], [0.0, 0.0, 24.167]], "atoms": "Zn 0.00 0.00 0.00; Si -0.18 -2.46 0.09; Si 0.02 2.28 1.16; Co -1.75 -1.37 -1.30; Si -1.89 0.72 1.63; Si 2.02 0.64 1.54; Si 0.05 2.39 -1.10; Si 1.98 0.79 -1.59; Si -1.93 0.89 -1.69; Si 0.07 -1.12 2.48; Si 0.10 -0.92 -2.59; Co -3.60 0.22 -0.05; Co 0.03 -3.18 -2.07; Co 3.83 0.23 -0.05; Co 0.04 -3.38 2.10; Co -1.82 -0.43 3.53; Co 1.94 -0.43 3.53; Co 1.91 2.93 2.06; Co -1.85 -0.28 -3.61; Co 1.94 -0.26 -3.59; Co -1.82 3.02 2.08; Si -3.53 -2.17 0.06; Co -1.80 3.14 -2.07; Co 1.90 3.11 -2.06; Si 3.89 -2.14 0.06; Si 1.84 4.05 0.06; Si -1.83 -3.92 -1.13; Si -3.71 -0.99 2.34; Si -3.70 2.32 1.13; Si 3.75 -0.82 -2.42; Si -3.76 -0.84 -2.40; Si -1.84 -4.03 1.17; Si 3.82 -0.97 2.35; Si -3.71 2.52 -1.10; Si 3.83 2.35 1.12; Si 1.94 -2.56 -3.35; Si -1.84 -2.60 -3.40; Si -1.83 -2.72 3.34; Si 3.82 2.53 -1.11; Si 1.93 -2.72 3.34; Si 0.06 0.14 4.81; Si -1.82 1.84 4.09; Si 0.06 3.55 3.33; Si 0.04 0.30 -4.86; Si 1.93 1.83 4.09; Si -1.83 1.98 -4.13; Si 1.92 1.99 -4.12; Co 0.05 4.81 -1.28; Si 0.06 3.66 -3.40; Co -3.67 -3.10 -2.05; Co -3.69 -3.25 2.07; Si -5.56 0.55 1.40; Si -5.56 0.69 -1.46; Co 0.06 2.40 5.29; Si 5.66 0.64 1.50; Co 0.05 2.54 -5.34; Si 5.64 0.85 -1.57; Si 0.04 -4.26 -4.13; Si -3.71 0.13 4.77; Si 1.93 5.24 2.32; Si 0.05 -4.43 4.12; Si -1.82 -1.55 5.61; Si -3.72 0.29 -4.84; Si 3.82 0.15 4.77; Si -1.83 -1.40 -5.66; Si 1.93 -1.55 5.61; Si 1.93 -1.39 -5.65; Si 3.81 3.53 3.31; Si 3.83 0.30 -4.83; Si 2.00 5.41 -2.38; Si 3.81 3.69 -3.33; Co -1.88 -6.08 -0.02; Co -5.59 -0.43 3.48; Co -5.59 -0.26 -3.56; Co 5.70 -0.40 3.51; Co 5.69 -0.26 -3.55; Co 1.93 -3.69 -5.31; Co -1.83 -3.71 -5.35; Co -1.82 -3.85 5.31; Co 0.06 -0.98 6.81; Co 0.05 -0.82 -6.83; Co -3.70 2.38 5.30; Co 3.81 2.40 5.28; Co 3.81 2.55 -5.30; Si 0.06 -3.13 -6.53; Si 5.70 1.84 4.08; Si 0.06 -3.28 6.49; Si 5.70 1.98 -4.11; Si 0.06 4.70 5.59; Si -1.82 2.97 6.47; Si 1.94 2.96 6.47; Si 0.05 1.28 7.28; Si 0.05 4.85 -5.64; Si -1.83 3.11 -6.52; Si 1.94 3.11 -6.52; Si 0.06 1.43 -7.34; Co -3.70 -0.96 6.76; Co -3.71 -0.82 -6.82; Co 3.82 -0.96 6.76; Co 3.81 -0.81 -6.81; Si -1.83 -5.95 -4.82; Si -1.82 -6.10 4.78; Si -5.59 -1.53 5.58; Si -5.59 -1.39 -5.63; Si -3.71 -3.12 -6.52; Si -3.71 -3.27 6.47; Si -1.83 -0.40 7.99; Si 1.94 -0.40 7.99; Si -1.83 -0.26 -8.02; Si 1.94 -0.25 -8.02; Si -3.70 1.28 7.29; Si 3.82 1.29 7.28; Si -3.71 1.44 -7.33; Si 3.81 1.44 -7.32; Co 1.94 5.26 6.80; Co 1.93 5.41 -6.81; Co -1.82 1.85 8.54; Co 1.94 1.84 8.53; Si -1.82 -4.81 -7.35; Co -1.83 1.99 -8.58; Si -1.83 -4.95 7.29; Si 0.06 -1.97 -8.80; Si 0.06 -2.11 8.78; Co 1.94 1.99 -8.61; Co 0.06 -4.25 -8.62; Co 0.06 -4.40 8.54; Si -3.71 -2.07 8.71; Si 3.81 -2.07 8.71; Si -3.72 -1.97 -8.78; Si -5.58 -0.40 7.99; Si 3.80 -1.96 -8.78; Si -5.59 -0.25 -8.02; Si 5.69 -0.40 7.99; Si 5.69 -0.26 -8.02; Si 1.94 4.12 8.77; Si 1.94 4.27 -8.79; Si 0.13 2.40 9.71; Si 0.06 2.55 -9.78; Co -1.84 -1.41 -10.01; Co 1.94 -1.35 -10.03; Co -1.86 -1.55 10.03; Co 1.96 -1.50 10.04; Co 5.69 1.84 8.54; Co 5.69 1.99 -8.58; Si -1.75 -3.83 9.71; Si -1.82 -3.69 -9.78; Si 1.93 -3.66 -9.78; Si -1.80 0.73 10.51; Si 3.73 2.42 9.73; Si -3.78 2.42 9.73; Si -1.82 0.93 -10.57; Si 3.81 2.58 -9.78; Si 1.92 0.87 10.63; Si 1.92 0.99 -10.68; Si 0.04 -0.74 -10.96; Si 0.05 -0.93 10.98; Co 0.02 4.68 10.03; Co 0.04 4.82 -10.01; Co -1.83 3.00 10.79; Si -3.69 -0.67 -10.92; Co -5.58 -1.35 -10.03; Co -5.56 -1.50 10.04; Si 3.82 -0.67 -10.92; Si -3.71 -0.76 10.98; Si 3.81 -0.76 10.98; Co -3.71 -3.23 10.79; Si 5.72 0.73 10.51; Si 5.70 0.93 -10.57; Si -5.60 0.87 10.63; Si -5.60 0.99 -10.68; Co -0.02 1.37 12.03; Si 1.93 5.30 10.98; Si 1.92 5.50 -10.96; Si -1.95 -2.46 -12.02; Si 2.06 -2.43 -12.02; Si -0.07 3.77 -12.02; Co -3.65 1.43 12.08; Co 3.87 1.43 12.08; Co -1.90 -4.86 12.03; Si 3.94 3.80 -12.02"}, "run_times": ["relaxations with the learned potential PET-MAD, which propose the guest's sites, 2 runs (96 to 180 atoms): 33 to 511 s each on 16 vCPUs (AMD EPYC, Intel Xeon).", "r²SCAN relaxation in our DFT code, 12 runs (96 to 180 atoms): 70 to 392 s each on 8 vCPUs (AMD EPYC, Intel Xeon).", "r²SCAN single point, with a search for lower electronic states, in our DFT code, 2 runs (96 atoms): 453 to 477 s each on 8 vCPUs (AMD EPYC).", "PBEsol stresses of the perfect crystal, for its lattice, in our DFT code (3 atoms): 6 s on 16 vCPUs (AMD EPYC).", "PBEsol single point, with a search for lower electronic states, in our DFT code, 2 runs (96 atoms): 176 to 221 s each on 8 vCPUs (AMD EPYC).", "RPBE stresses of the perfect crystal, for its lattice, in our DFT code (3 atoms): 6 s on 16 vCPUs (AMD EPYC).", "RPBE single point, with a search for lower electronic states, in our DFT code, 2 runs (96 atoms): 163 to 248 s each on 8 vCPUs (AMD EPYC).", "r²SCAN single point, with a search for lower electronic states, in our DFT code, 7 runs (180 atoms): 58 to 111 s each on one H200.", "r²SCAN single point, with a search for lower electronic states, in our DFT code (180 atoms): 66 s on one H100.", "PBEsol single point, with a search for lower electronic states, in our DFT code, 2 runs (180 atoms): 21 to 25 s each on one H200.", "RPBE single point, with a search for lower electronic states, in our DFT code, 2 runs (180 atoms): 23 s each on one H200."]}